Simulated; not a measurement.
{"fragment": "SiHCl3", "formula": "SiHCl3", "covered_by": "CH3*, 6 in the cell, or 4.8 a nm²", "face": "tetragonal WSi₂(112)", "about": "Part of a network of reactions for the thermal atomic layer deposition of WSi2 on itself. The slab was cut from the crystal at rev-vdW-DF2's lattice (a = 3.226, c = 7.858 Å), and is 8.4 Å thick, with its lowest 57% of atoms held and Si outermost. In rev-vdW-DF2 it had the lowest surface energy of 19 endings of 9 low-index faces that aren't polar, each in its smallest cell, at chemical potentials midway between those of the film's equilibria with its two neighbouring solids. In rev-vdW-DF2's tests of this slab with Cl, CO and an adatom, a finer k-mesh than the energies' moved an energy of adsorption by up to 0.005 eV (0.3%), a wider cell (where the site was the same) by 0.04 eV (2.4%), and more held layers by 0.09 eV (5.5%), where the percentages are of those energies' mean size. Its outer atoms shift off their symmetric places, in patterns that lie within 0.02 eV a cell of one another. The film is taken to be this form of the crystal, though it may grow in another, or be amorphous.", "method": "Plane-wave PAW DFT in our DFT code. rev-vdW-DF2 made the structures and vibrations, from starts that learned potentials proposed, and r²SCAN+rVV10, optB88-vdW and RPBE are single points on those structures. optB88-vdW is close kin to rev-vdW-DF2, so their agreement shows little. RPBE has no dispersion, so it binds large fragments too weakly, to the slab and to each other. A star marks what is adsorbed. Energies are electronic, with no zero-point energy unless they say so. PET-MAD ran with D3 dispersion. The slab is W24Si60, with its lowest 48 atoms held, in a cell of 1.24 nm² by 27.5 Å, with a dipole correction. Its k-mesh is 2×2 shifted for structures and 3×3 for energies, which are extrapolated from a Gaussian smearing of 0.2 eV. Each energy had a search for lower electronic states. rev-vdW-DF2's also tested for a magnet, and the other methods have spin only where it found one. In a bond or a structure the slab's atoms are marked (s) and the layer's (l), and z is from the slab's highest atom under the layer alone. Atoms count as bonded within 1.22 times the sum of their covalent radii plus 0.1 Å, and hollows of different stacking aren't told apart. Wavenumbers are with the slab held still, so by the reduced mass the stretch of a bond to one of its atoms is too low, by up to about half where that atom is much the lighter. The layer is held still too, so the stretch of a heavy atom's bond to one of its light atoms can be several times too low. The layer's copies are spectators, and whatever the equation names is added to them. Every structure has that same count, which stay whole on the slab but are arranged anew, and its energy is taken against the layer alone, as its own search arranged it, which needn't be the lowest way. What is added can squeeze the spectators into the rest of a small cell, which can cost more than on a wide face at this coverage. Only a metal atom that is added, bare or in a complex, may bond to spectators, and not if one of its ligands is their like. Any other bond to one counts as another species, and so as another step. Whether such a layer would form, or last at a process's temperature, isn't tested here.", "the_layer_alone_in_rev-vdW-DF2": {"copies_by_their_bonds": {"C to 1 Si": 6}}, "known_errors": ["Against 9 binding energies of H, O and small molecules on Ru, Rh and Ir, derived from measurements, the mean absolute error was 0.33 eV (29% of the mean size) in rev-vdW-DF2, 0.49 (43%) in r²SCAN+rVV10, 0.33 (29%) in optB88-vdW and 0.29 (25%) in RPBE. In rev-vdW-DF2, all of them were too strong. RPBE's error is mostly that of NH₃ and two alkanes, which it binds too weakly or not at all. In rev-vdW-DF2, 7 differences between them of over 0.2 eV (0.61 on average) were 25% off, and 100% had the right sign. So rev-vdW-DF2 missed our pass mark (0.2 eV and 25%, with differences under 50% off and 85% right in sign). Trends between faces are barely tested. No measured case had a halogen, a precursor or a large ligand, or was on Mo or a compound.", "That check is of clean faces. Among spectators only two values were checked, water's binding among O on Ru and CO's barrier to burning among O on Rh (with 0.44 of a layer, against the measured 0.5), and the mean absolute error was 0.18 eV (20% of the mean size) in rev-vdW-DF2, 0.33 (37%) in r²SCAN+rVV10, 0.18 (21%) in optB88-vdW and 0.27 (30%) in RPBE. These are too few for a pass.", "A lower arrangement may exist. A fragment that is no step's reactant has seldom had such a start.", "Of 161 random states and tops on covered faces, a search twice as long from another seed found one lower by over 0.1 eV for 29 (18%), by 1.12 eV at most, and only a higher one for 25. It found one for 1 of the 2 that had none.", "In 14 random cases with no spin in the narrower cells, VASP's r²SCAN+rVV10 gave the saddles' heights over their two ends within 0.008 eV of this program's on average (1.0% of their mean size), and 0.04 eV at worst."], "search": "The learned potential PET-MAD relaxed 56 starts, and then 32 changes to the lowest. The starts brought the free molecule down onto the layer or into a hole in it, or took its poses from the clean face, so a lower form may lie behind a barrier. Another learned potential relaxed the lowest again. DFT relaxed 4 of the proposed structures.", "reaction": "SiHCl3(g) → SiHCl3*", "its_energy_eV": {"covered": {"rev-vdW-DF2": -0.27, "r²SCAN+rVV10": -0.3, "optB88-vdW": -0.39, "RPBE": 0.19, "range": "0.58 eV, 202% of their mean size (0.12 eV without RPBE)", "signs": "differ, but only by RPBE's"}, "clean": {"rev-vdW-DF2": -0.4, "r²SCAN+rVV10": -0.41, "optB88-vdW": -0.5, "RPBE": 0.22}}, "rise_from_the_clean_face_eV": {"rev-vdW-DF2": 0.13, "r²SCAN+rVV10": 0.11, "optB88-vdW": 0.12, "RPBE": -0.04, "range": "0.17 eV, of values near zero (0.02 eV without RPBE)", "signs": "differ, but only by RPBE's"}, "in_rev-vdW-DF2": {"bonded": "it lies clear of the slab", "bonded_on_the_clean_face": "no bond to the slab", "bonds_to_the_slab_Å": "none, and the nearest contact is 3.65 Å", "own_bonds_Å": {"Cl1–Si2": 2.04, "Si2–H3": 1.48, "Si2–Cl4": 2.05, "Si2–Cl5": 2.04}, "bader_charge_e": -0.01, "bader_charges_e": {"Cl1": -0.73, "Si2": 2.8, "H3": -0.62, "Cl4": -0.73, "Cl5": -0.73}, "work_function_eV": {"the_layer_alone": 4.12, "with_it": 4.32}, "wavenumbers_cm-1": "11 20 28 32 47 50 165 168 238 467 567 569 777 783 2219", "to_the_nearest_spectators_Å": ["Cl4–H(l) 3.07", "Cl4–H(l) 3.10", "Cl5–H(l) 3.33"], "structure_Å": "Cl1 0.00 0.00 5.20; Si2 -0.59 1.81 4.45; H3 -0.69 1.72 2.98; Cl4 0.78 3.23 4.98; Cl5 -2.41 2.31 5.22; H(l) -0.11 4.42 2.29; H(l) 2.00 2.32 2.29; H(l) -3.28 1.05 2.26"}, "run_times": ["a search for a fragment's layers with the learned potential PET-MAD (156 atoms): 7,983 s on 16 vCPUs (AMD EPYC).", "anneals by molecular dynamics, and relaxations with a learned potential, and not DFT (108 atoms): 103 s on one shared H100.", "relaxations with a learned potential, and not DFT, 2 runs (108 to 113 atoms): 1 s each on one shared H100.", "rev-vdW-DF2 relaxation of a slab in our DFT code, 5 runs (108 to 113 atoms): 119 to 358 s each on 16 vCPUs (AMD EPYC, Intel Xeon).", "rev-vdW-DF2 single point on a slab in our DFT code, with a search for lower electronic states, 4 runs (108 to 113 atoms): 53 to 310 s each on 16 vCPUs (AMD EPYC, Intel Xeon).", "a search for a fragment's poses with the learned potential PET-MAD (89 atoms): 519 s on 16 vCPUs (AMD EPYC).", "a search for a fragment's poses among spectators with the learned potential PET-MAD (113 atoms): 472 s on 16 vCPUs (AMD EPYC).", "r²SCAN+rVV10 single point on a slab in our DFT code, with a search for lower electronic states, 2 runs (108 to 113 atoms): 121 to 257 s each on 16 vCPUs (AMD EPYC, Intel Xeon).", "optB88-vdW single point on a slab in our DFT code, with a search for lower electronic states, 2 runs (108 to 113 atoms): 39 to 47 s each on 16 vCPUs (AMD EPYC).", "RPBE single point on a slab in our DFT code, with a search for lower electronic states, 2 runs (108 to 113 atoms): 30 to 44 s each on 16 vCPUs (AMD EPYC, Intel Xeon).", "rev-vdW-DF2 force constants of an adsorbate by finite differences in our DFT code (113 atoms): 670 s on 16 vCPUs (Intel Xeon)."]}